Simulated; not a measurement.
{"formula": "WSe2", "space_group": "P6_3/mmc", "property": "point defect", "of": {"defect": "interstitial O"}, "method": {"name": "HSE06 supercell at one k-point, with the atoms relaxed from where r²SCAN+rVV10 left them after a search in PBEsol, and corrected for its size, with r²SCAN+rVV10's changes of energy in a larger supercell of 114 atoms", "program": "VASP 6.6.1, with our DFT code for the band gap and the permittivities, and pydefect 0.10.1 for the correction", "known_error": "This sort of defect wasn't checked systematically, but donors' levels deeper than 0.1 eV were 0.3 eV from measured ones on average, and anion vacancies' 0.5 eV; those tests had no larger supercell and no relaxation in the hybrid. This method failed a later check on impurities of many sorts, though it would have passed without the cases in Ge. It missed 11 of 52 measured levels, and we allowed at most a fifth. With each missed one put at a band edge, it was off by 17% of the gap on average, and a guess of mid-gap by 24%. That leaves out 54 more, which it hadn't settled or hadn't been run for. Of the 33 in hosts other than Ge it missed 2, and was off by 9%, against that guess's 24%."}, "notes": ["Charges from 0 to −2 were calculated, in a supercell of 54 atoms whose images lie 9.9 Å apart. There, at one mean-value k-point, away from Γ, VASP relaxed ten defect structures with PBEsol, and then, with r²SCAN+rVV10, the best at each charge that the defect held. A relaxation stops, often at its first step in the second functional, once it is predicted to gain under 4 meV more in the first or 8 meV in the second, and that gain is counted. One that runs out of steps may have up to 50 meV left. The size correction (after Kumagai and Oba) uses a static permittivity of 6.4 to 14.6 by axis.", "Only its likeliest places were calculated, so a lower one may have been missed. Only the nearest neighbours are listed, so longer bonds may be left out.", "The remaining notes are on the crystal's structure and ground state.", "The gap in r²SCAN+rVV10 is typically 20 to 30% too narrow, by our tests."], "structure": {"cell": {"a": 3.3, "c": 13.149}, "sites": [["W", "2c", "1/3", "2/3", 0.25], ["Se", "4f", "1/3", "2/3", 0.6233]], "relaxed_in": "r²SCAN+rVV10", "starting_structure": "a measured one from the Crystallography Open Database"}, "values": {"host_band_gap_eV": 1.52, "stable_charges": [0], "further_charges_may_be_stable": true, "transition_levels": []}, "ground_state": {"method": "r²SCAN+rVV10", "program": "our DFT code", "energy_above_hull_meV_per_atom": 0, "magnetic_order": "none"}, "notes_on_the_results": {"notes": ["VASP then relaxed the perfect cell and three of the defect's structures in HSE06, on the same lattice but without dispersion forces. The perfect cell's atoms moved by up to 0.02 Å, which gained 0.13 eV, and the defect's structures were given the same moves beforehand. The valence-band top is the perfect cell's highest level, moved by r²SCAN's step from its k-point to the true top. The gap of 1.52 eV is HSE06's by our DFT code on r²SCAN's structure, plus the 0.02 eV by which relaxing widened it at the cell's k-point. These values leave out spin–orbit coupling, which narrows the ground state's gap by 0.08 eV.", "With r²SCAN+rVV10, VASP also relaxed the states that are stable or nearly so in a larger supercell, of 114 atoms whose images lie 14.4 Å apart, and corrected them likewise. That changed their energies by 0.00 eV at 0 and −0.06 eV at −1. HSE06 wasn't run in that cell, and its energies at those charges are given the same changes.", "The defect is neutral at every Fermi level, with no level found in the gap. No positive state was found to be stable in the gap. No negative state was found to be stable in the gap (though the crossing (0/−1) lies only 0.11 eV inside the conduction band).", "Counting from the valence-band top, the study from r²SCAN+rVV10's energies, in HSE06's gap of 1.50 eV on r²SCAN's structure, has no level in the gap.", "At a charge of 0, it has 3 W at 1.98 Å.", "The defect's own relaxation in HSE06 gained 0.00 eV at 0, 0.00 eV at −1 and 0.01 eV at −2.", "No run was made at a positive charge, since the search stops where PBEsol shows no level of the defect's own for more holes, so such a state isn't ruled out.", "The functionals r²SCAN+rVV10, HSE06 and DD-RSH-CAM agree that this defect stays neutral, with no donor or acceptor level. Further charges may be stable in each. These results aren't independent: each hybrid starts from r²SCAN+rVV10's structures and spins and tries no other charge, and r²SCAN+rVV10 takes HSE06's band edges.", "Across a series of dopants between the atoms in this crystal, r²SCAN+rVV10, HSE06 and DD-RSH-CAM mostly agree on the trend of the levels that all three give as values. Among 8 dopants, 18 pairs of those levels have the same charges and lie at least 5% of the gap apart in some functional, and all three put 17 of these pairs in the same order. That leaves out any level that one of them doesn't settle, on which they may agree less. On whether a dopant can turn positive, negative, both or neither anywhere in the gap, they agree for 10 of the 11 whose stable charges all three give."]}, "run_times": {"this_property": ["Our DFT code, r²SCAN single point, 2 runs (6 atoms): 4 s (363 k-points) and 6 s (98 k-points) on 4 vCPUs.", "Our DFT code, r²SCAN single point with band energies, 3 runs (6 atoms): from 4 s (98 k-points, bands at 27 k-points) to 15 s (243 k-points, bands at 4 k-points) on 4 vCPUs, summing to 28 s.", "Our DFT code, HSE06 single point with band energies (6 atoms, 128 k-points, bands at 3 k-points): 21 s on 16 vCPUs (AMD EPYC).", "Our DFT code, r²SCAN DFPT Γ-point phonons, permittivity and Born charges with their ground state (6 atoms, 128 k-points, further k-points of its own for the field's response): 44 s on 4 vCPUs (AMD EPYC 9R45).", "pydefect, finite-size charge corrections, 9 runs: 2 to 3 s each on 4 vCPUs (AMD EPYC), summing to 24 s.", "Its runs, timed or not, include those on the perfect crystal, and the semilocal search for the defect's structures."]}}